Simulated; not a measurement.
{"formula": "Bi2O3", "space_group": "P1", "property": "effective masses", "method": {"name": "r²SCAN without spin–orbit coupling or phonons, as the bare bands' conductivity masses, averaged over each edge's carriers at 300 K", "program": "The DFT code and BoltzTraP2 26.3.1"}, "notes": ["A carrier's mass is the harmonic mean over directions.", "The distance to the next band is the least at one k-point, among the states within 0.1 eV of the edge.", "Spin–orbit coupling on its heavy atoms can change the masses markedly.", "Coordinates of k are in the reciprocal axes of the conventional cell.", "The remaining notes are on the crystal's structure and ground state.", "With spin–orbit coupling a gap in r²SCAN is usually too narrow, so it needn't be nearer the real one than the gap without."], "caution": "Some of these results are doubtful; see the notes after them.", "values": {"electron_mass_mₑ": 0.74, "electron_masses_by_direction_mₑ": {"at 7° from [011]": 0.41, "at 15° from [01−1]": 0.84, "at 9° from a": 2.4}, "electron_density_of_states_mass_mₑ": 1.4, "effective_density_of_conduction_states_at_300_K_per_cm3": 4.1e+19, "conduction_bottom_at": "near k = (0.37, −0.09, 0.11)", "distance_to_the_next_conduction_band_eV": 0.35, "hole_mass_mₑ": 4.4, "hole_masses_by_direction_mₑ": {"at 3° from [1−11]": 2.4, "at 12° from [11−1]": 5.9, "at 14° from [1−1−1]": 11}, "hole_density_of_states_mass_mₑ": 4.8, "effective_density_of_valence_states_at_300_K_per_cm3": 2.6e+20, "valence_top_at": "zone-boundary point k = (0.5, 0, 0)", "distance_to_the_next_valence_band_eV": 0.11}, "structure": {"cell": {"a": 7.165, "b": 7.525, "c": 7.551, "alpha": 65.29, "beta": 89.68, "gamma": 71.59}, "sites": [["Bi", "1a", 0, 0, 0], ["Bi", "1a", -0.0019, 0.0253, 0.4974], ["Bi", "1a", 0.0115, 0.4973, 0.0149], ["Bi", "1a", 0.4852, 0.071, 0.212], ["Bi", "1a", 0.4893, 0.5371, 0.2527], ["Bi", "1a", 0.508, 0.9629, 0.7913], ["Bi", "1a", 0.5071, 0.5053, 0.7487], ["Bi", "1a", 0.9965, 0.5371, 0.5259], ["O", "1a", 0.0101, 0.8626, 0.3144], ["O", "1a", 0.1405, 0.1905, 0.2673], ["O", "1a", 0.315, 0.8305, 0.6729], ["O", "1a", 0.3257, 0.4241, 0.593], ["O", "1a", 0.3335, 0.9748, 0.0143], ["O", "1a", 0.3386, 0.3949, 0.0014], ["O", "1a", 0.6512, 0.6066, 0.4304], ["O", "1a", 0.6522, 0.6433, 0.0012], ["O", "1a", 0.6726, 0.0823, 0.9727], ["O", "1a", 0.6757, 0.227, 0.3258], ["O", "1a", 0.9298, 0.7175, 0.6805], ["O", "1a", 0.9528, 0.3237, 0.8712]], "relaxed_in": "r²SCAN", "starting_structure": "a calculated one from the Alexandria database"}, "ground_state": {"method": "r²SCAN", "program": "dft", "energy_above_hull_meV_per_atom": 51, "magnetic_order": "none"}, "notes_on_the_results": {"notes": ["The remaining notes are on the crystal's structure and ground state.", "The crystal lies 51 meV per atom above another structure of this formula, a measured one (COD 1526458) in space group P2_1/c.", "Without spin–orbit coupling, a wide gap in r²SCAN of an oxide of Bi is typically within about 10% of the measured edge of absorption."], "on_the_method": {"known_error": "We have no test on bands as narrow as its holes', whose masses depend strongly on the functional, and whose real carriers often hop as small polarons."}}, "run_times": {"this_property": ["r²SCAN single point with band energies, 5 runs (20 atoms, 36 k-points): from 53 s (bands at 248 k-points) to 1.9 min (bands at 320 k-points) on 16 vCPUs (Intel Xeon), summing to 6.3 min.", "r²SCAN single point with band energies (20 atoms, 36 k-points, bands at 2 k-points): 35 s on 4 vCPUs (Intel Xeon).", "BoltzTraP2, band interpolation and Boltzmann transport (20 atoms, 5 bands, 565 irreducible k-points): 5 s on 4 vCPUs (Intel Xeon).", "Together these used 1.7 vCPU-hours."]}}